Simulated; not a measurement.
{"formula": "Ni3OF5", "space_group": "P2_1", "property": "relaxed structure and formation energy", "method": {"name": "r²SCAN+U (U = 2.4 eV on Ni)", "program": "dft", "known_error": "On oxides and halides with a U in our tests, it missed measured formation enthalpies by 0.03 eV per atom and volumes by 1% on average. Its competing phases and elements may have used any of our builds. Put on one zero, their energies agreed within 0.13 meV per atom in nine of ten, but about one magnetic run in fifty ended in another state."}, "notes": ["A learned potential took the relaxation's first steps, and DFT finished it. No distortion of lower symmetry was looked for, except any that an order of spins or orbitals brings, so the crystal may be unstable against one.", "The hull is built from a list of measured and predicted phases of these elements, in the same method. Most of those were relaxed by a learned potential and then loosely by DFT, which in a few left the potential's cell as it was.", "The energies of the metals with a U, and of O₂, F₂ and Cl₂, each have a shift that is fitted to measured formation enthalpies.", "In our tests on fluorides of Cr and Co, the method favoured the metal's higher valence by about 0.2 eV per metal atom, which bears on the energy above the hull.", "A label such as Ni1 counts that element's sites, in the structure's order.", "The formation energy is relative to Ni's fitted energy, O₂'s fitted energy and F₂'s fitted energy.", "In our tests on five chlorides and bromides, the gap in r²SCAN with a U was up to 1.5 eV too narrow. We have tested no fluoride, whose gap may be several eV too narrow.", "r²SCAN+U can choose the wrong magnetic order, or give one to a crystal that really has none."], "values": {"formation_energy_eV_per_atom": -1.995, "energy_above_hull_meV_per_atom": 68, "band_gap_eV": 1.29, "gap_is_direct": false, "least_direct_gap_eV": 1.41, "density_g_per_cm3": 4.8, "volume_Å3_per_atom": 11.03, "magnetic_order": "antiferromagnetic", "kind_of_order_is_decided_in_this_method": true, "net_moment_μB_per_formula_unit": 0.0, "dimensions_of_bonding": 3, "is_polar": true, "nearest_neighbours_Å": {"Ni–O": 1.93, "Ni–F": 1.99}, "neighbours": {"Ni1, Ni2 and Ni3": "1 O at 1.93 to 1.94 Å and 5 F at 1.99 to 2.05 Å [NiOF₅ octahedron, angles 79 to 103°]", "O": "3 Ni (1 at 1.93 and 2 at 1.94 Å)", "F1, F2, F3 and F5": "3 Ni at 1.99 to 2.04 Å", "F4": "3 Ni (1 at 2.03, 1 at 2.04 and 1 at 2.05 Å)"}, "shortest_distances_of_other_pairs_Å": {"Ni–Ni": 2.98}, "lowest_mixture_of_other_formulas": [{"formula": "NiF2", "space_group": "P4_2/mnm", "share_of_atoms": 0.833, "formation_energy_eV_per_atom": -2.309, "structure_is_from": "the Materials Project"}, {"formula": "Ni7O8", "space_group": "Fm-3m", "share_of_atoms": 0.119, "formation_energy_eV_per_atom": -1.166, "structure_is_from": "our own calculations"}, {"formula": "O2", "share_of_atoms": 0.048}], "energy_above_that_mixture_meV_per_atom": 68}, "structure": {"cell": {"a": 5.575, "b": 4.639, "c": 7.697, "beta": 93.9}, "sites": [["Ni", "2a", 0.0763, 0, 0.3307], ["Ni", "2a", 0.2518, 0.5015, 0.9914], ["Ni", "2a", 0.412, 0.9791, 0.6682], ["O", "2a", 0.2133, 0.6898, 0.7666], ["F", "2a", 0.0442, 0.7867, 0.1023], ["F", "2a", 0.1219, 0.1934, 0.5636], ["F", "2a", 0.2856, 0.2946, 0.2258], ["F", "2a", 0.3809, 0.7939, 0.4295], ["F", "2a", 0.453, 0.1913, 0.8975]], "relaxed_in": "r²SCAN+U (U = 2.4 eV on Ni)", "before_relaxation": {"source": "a calculated one from the Alexandria database", "space_group": "P2_1", "cell": {"a": 5.625, "b": 4.701, "c": 7.771, "beta": 93.8}, "sites": [["Ni", "2a", 0.0767, 0, 0.3311], ["Ni", "2a", 0.252, 0.5014, 0.9925], ["Ni", "2a", 0.4133, 0.9812, 0.6679], ["O", "2a", 0.2149, 0.6889, 0.7662], ["F", "2a", 0.0461, 0.7915, 0.1012], ["F", "2a", 0.1213, 0.1917, 0.5647], ["F", "2a", 0.2838, 0.2979, 0.2271], ["F", "2a", 0.3818, 0.7968, 0.4294], ["F", "2a", 0.4515, 0.1897, 0.8979]]}}, "notes_on_the_results": {"notes": ["Through its 1 O and 5 F, each Ni shares edges with 2 Ni, and corners with 8 Ni (Ni–O/F–Ni 128 to 133°).", "Another structure of this formula, one from the Materials Project in space group Amm2, is level with the crystal, and has nearly the same volume.", "Occupations of the d shells' natural orbitals, out of 1 for each spin, with U = 2.4 eV on Ni: Ni1, majority 1.00 × 5 and minority 1.00 × 2, 0.93, 0.14, 0.10; Ni2, majority 1.00 × 5 and minority 1.00 × 2, 0.93, 0.14, 0.11; Ni3, majority 1.00 × 5 and minority 1.00 × 2, 0.93, 0.14, 0.10.", "The band gap is indirect, from Γ to the zone-boundary point k = (0, 0.5, 0). The least direct gap lies at Γ. Here k is in the reciprocal axes of the conventional cell."]}, "run_times": {"relaxation_and_ground_state": ["The learned potential PET-OMat, first guess at the structure, which DFT may not use (18 atoms): 13 s on 4 vCPUs (AMD EPYC).", "r²SCAN+U single point, 7 runs (18 atoms, 48 k-points): from 14 s (light settings) to 46 s (spin-polarised) on 4 vCPUs, summing to 3.5 min.", "r²SCAN+U single point, 43 runs (spin-polarised): from 7 s (18 atoms, 48 k-points, light settings) to 53 s (18 atoms, 196 k-points) on 16 vCPUs, summing to 11 min.", "r²SCAN+U relaxation, 3 runs (18 atoms, 48 k-points, spin-polarised, 5 steps): 15 to 21 s each on 16 vCPUs (AMD EPYC), summing to 53 s.", "r²SCAN+U single point with band energies, 2 runs (18 atoms, 196 k-points, spin-polarised): 26 s (bands at 31 k-points) and 58 s (bands at 186 k-points) on 16 vCPUs (AMD EPYC).", "Together these used 3.7 vCPU-hours."]}}